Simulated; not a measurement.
{"formula": "Pd2Au3Sn2", "space_group": "C2/m", "property": "relaxed structure and formation energy", "method": {"name": "r²SCAN", "program": "dft", "known_error": "On alloys and other crystals with few anions or none in our tests, it missed measured formation enthalpies by 0.05 eV per atom and volumes by 1.5% on average. Its competing phases and elements may have used any of our builds. Put on one zero, their energies agreed within 0.13 meV per atom in nine of ten, but about one magnetic run in fifty ended in another state."}, "notes": ["A learned potential took the relaxation's first steps, and DFT finished it. No distortion of lower symmetry was looked for, except any that an order of spins or orbitals brings, so the crystal may be unstable against one.", "The values with spin–orbit coupling rest on a further run, with no atom moved. All the others leave it out.", "The hull is built from a list of measured and predicted phases of these elements, in the same method. Most of those were relaxed by a learned potential and then loosely by DFT, which in a few left the potential's cell as it was.", "In our tests the cohesive energies of 22 transition metals missed by 0.4 eV per atom on average, and a compound carries its elements' errors in proportion.", "The states at the Fermi level are averaged over about 0.1 eV.", "A label such as Au1 counts that element's sites, in the structure's order.", "The formation energy is relative to fcc Pd (ferromagnetic in r²SCAN, unlike the real metal; the moments lower that metal by about 10 meV per Pd atom), fcc Au and grey Sn.", "Our list of phases has no other structure of this formula, so none was compared.", "r²SCAN puts grey tin, the reference for Sn, about 0.1 eV per atom too far below white tin, the metal (against the real difference in Mehl et al., arXiv:2010.07168). So a metal's formation energy can be about 0.1 eV too high for each Sn atom, as our fit to measured intermetallics also finds, with a wide scatter. That changes its energy above the hull only where elemental Sn is a competing phase."], "values": {"formation_energy_eV_per_atom": -0.184, "energy_above_hull_meV_per_atom": 103, "cohesive_energy_eV_per_atom": 3.75, "band_gap_eV": 0.0, "states_at_fermi_level_per_eV_per_atom": 0.31, "unenhanced_sommerfeld_coefficient_mJ_per_K2_per_mol_of_atoms": 0.73, "density_g_per_cm3": 13.54, "volume_Å3_per_atom": 18.24, "magnetic_order": "none", "formation_energy_with_spin_orbit_eV_per_atom": -0.181, "band_gap_with_spin_orbit_eV": 0.0, "states_at_fermi_level_with_spin_orbit_per_eV_per_atom": 0.31, "dimensions_of_bonding": 3, "is_polar": false, "nearest_neighbours_Å": {"Au–Au": 2.71, "Pd–Sn": 2.81, "Pd–Au": 2.86}, "neighbours": {"Pd": "4 Sn (3 at 2.81 and 1 at 3.03 Å), 7 Au at 2.86 to 3.10 Å and 1 Pd at 3.53 Å", "Au1": "4 Pd at 2.86 Å, 2 Au at 2.91 Å and 6 Sn (4 at 2.94 and 2 at 3.27 Å) [cuboctahedron]", "Au2": "4 Au (1 at 2.71, 1 at 2.91 and 2 at 3.18 Å), 3 Sn (2 at 2.81 and 1 at 2.82 Å) and 5 Pd (2 at 2.94, 1 at 3.09 and 2 at 3.10 Å) [cuboctahedron]", "Sn": "4 Pd (3 at 2.81 and 1 at 3.03 Å), 6 Au at 2.81 to 3.27 Å and 2 Sn at 3.31 Å [cuboctahedron]"}, "lowest_mixture_of_other_formulas": [{"formula": "PdSn", "space_group": "Pnma", "share_of_atoms": 0.571, "formation_energy_eV_per_atom": -0.503, "structure_is_from": "the Materials Project"}, {"formula": "Au", "share_of_atoms": 0.429}], "energy_above_that_mixture_meV_per_atom": 103}, "structure": {"cell": {"a": 9.712, "b": 4.084, "c": 6.512, "beta": 98.51}, "sites": [["Pd", "4i", 0.4014, 0, 0.2499], ["Au", "2a", 0, 0, 0], ["Au", "4i", 0.1262, 0, 0.4342], ["Sn", "4i", 0.2982, 0, 0.8238]], "relaxed_in": "r²SCAN", "before_relaxation": {"source": "a calculated one from the Alexandria database", "space_group": "C2/m", "cell": {"a": 9.707, "b": 4.153, "c": 6.567, "beta": 97.92}, "sites": [["Pd", "4i", 0.4037, 0, 0.2521], ["Au", "2a", 0, 0, 0], ["Au", "4i", 0.1279, 0, 0.4342], ["Sn", "4i", 0.2985, 0, 0.8246]]}}, "notes_on_the_results": {"notes": ["No lower state came from starting with parallel spins."]}, "run_times": {"relaxation_and_ground_state": ["The learned potential PET-MAD, first guess at the structure, which DFT may not use (7 atoms): 14 s on 4 vCPUs (AMD EPYC).", "r²SCAN single point, 4 runs (7 atoms): from 14 s (72 k-points, spin-polarised) to 32 s (288 k-points, spin-polarised, light settings) on 4 vCPUs (Intel Xeon), summing to 88 s.", "r²SCAN single point (7 atoms, 768 k-points): 18 s on 16 vCPUs (Intel Xeon).", "r²SCAN relaxation, 2 runs (7 atoms, 7 steps): 20 s (320 k-points) and 26 s (768 k-points) on 16 vCPUs (Intel Xeon).", "r²SCAN single point with band energies (7 atoms, 360 k-points, bands at 432 k-points): 22 s on 16 vCPUs (Intel Xeon).", "r²SCAN single point with density of states (7 atoms, 162 k-points, 1,296-point k-mesh for the density of states): 8 s on 16 vCPUs (Intel Xeon).", "r²SCAN+SOC single point with density of states (7 atoms, 162 k-points, 1,296-point k-mesh for the density of states): 44 s on 16 vCPUs (Intel Xeon).", "Together these used 44 vCPU-minutes."]}}